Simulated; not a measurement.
{"formula": "HfZrTiPd4As4", "space_group": "Pm", "property": "orbital make-up of the electronic states", "method": {"name": "r²SCAN, with Löwdin's projections of the states", "program": "our DFT code", "known_error": "In our tests on 61 crystals, our DFT code and VASP agreed within 0.05 eV on a centre and 1 point on a share nine times in ten, but another choice of orbitals often changes a share by 10 to 60% of itself, and typically moves a centre by 0.1 eV, or by 0.3 for an early metal's d and 0.7 for a metal's p."}, "notes": ["Our DFT code projects the states on free atoms' orbitals, made orthogonal by Löwdin's method, and our own script averages over energy, so counts and shares are approximate.", "A shell's centre is the mean energy of the middle 80% of its filled states, over all its element's atoms, and its marks are the means around their 10% and 90% points. Its count includes its share of the bonds, so a formally empty shell has one too.", "Energies are from the Fermi level, and states are counted down to −12 eV, or −17 for Hf 5d, Zr 4d, Ti 3d, As 4s and As 4p. A shell may have gaps between its marks, so its centre is a mean and needn't be a level. Weight in a distant band can pull a mark far out, and the centre too.", "Densities of states are of both spins, and are converged to about 5%, except beside narrow peaks and in dips. Those at the Fermi level are averaged over about 0.1 eV, so beside a steep edge they take in its tail.", "The rest of the states lies in shells that aren't named, such as most elements' outer s, or in no orbital, as between the atoms. Most metals' empty p shells aren't projected on, so their neighbours' counts and shares take in part of that weight.", "These states are calculated without spin–orbit coupling, which would split Hf 5d."], "structure": {"cell": {"a": 6.537, "b": 3.887, "c": 7.651, "beta": 90.18}, "sites": [["Hf", "1a", 0, 0, 0], ["Zr", "1b", 0.4291, 0.5, 0.4931], ["Ti", "1b", 0.9204, 0.5, 0.6256], ["Pd", "1a", 0.1033, 0, 0.3692], ["Pd", "1a", 0.6119, 0, 0.7536], ["Pd", "1b", 0.3144, 0.5, 0.8713], ["Pd", "1b", 0.8322, 0.5, 0.2484], ["As", "1a", 0.1984, 0, 0.6835], ["As", "1a", 0.7109, 0, 0.4367], ["As", "1b", 0.2419, 0.5, 0.1859], ["As", "1b", 0.7209, 0.5, 0.9323]], "relaxed_in": "r²SCAN", "starting_structure": "a calculated one from the Open Quantum Materials Database"}, "values": {"filled_shells": {"Hf 5d": {"electrons_per_atom": 3.0, "centre_eV": -3.25, "lower_mark_eV": null, "upper_mark_eV": -0.8}, "Zr 4d": {"electrons_per_atom": 3.1, "centre_eV": -2.93, "lower_mark_eV": -7.7, "upper_mark_eV": -0.7}, "Ti 3d": {"electrons_per_atom": 2.9, "centre_eV": -2.2, "lower_mark_eV": -5.9, "upper_mark_eV": -0.6}, "Pd 4d": {"electrons_per_atom": 9.2, "centre_eV": -3.74, "lower_mark_eV": -5.6, "upper_mark_eV": -1.7}, "As 4s": {"electrons_per_atom": 1.6, "centre_eV": -12.08, "lower_mark_eV": -12.9, "upper_mark_eV": -7.2}, "As 4p": {"electrons_per_atom": 3.7, "centre_eV": -4.15, "lower_mark_eV": -6.4, "upper_mark_eV": -1.2}}, "states_at_the_fermi_level_per_eV_per_atom": 0.14, "mean_states_per_eV_per_atom_in_ranges_from_the_fermi_level": {"−1.5 to 0 eV": 0.5, "−0.3 to 0 eV": 0.14, "0 to 0.3 eV": 0.32, "0 to 1.5 eV": 0.61}, "shares_at_the_fermi_level_percent": {"Ti 3d": 28, "Pd 4d": 21, "As 4p": 20, "Zr 4d": 16, "Hf 5d": 10, "As 4s": 1, "the rest": 4}, "states_at_the_fermi_level_per_eV_per_atom_of_its_element": {"Hf 5d": 0.16, "Zr 4d": 0.25, "Ti 3d": 0.44, "Pd 4d": 0.08, "As 4s": 0.005, "As 4p": 0.077}}, "ground_state": {"method": "r²SCAN", "program": "our DFT code", "energy_above_hull_meV_per_atom": 13, "magnetic_order": "none"}, "notes_on_the_results": {"notes": ["Part of Hf 5d lies far down, among the s bands, which pull its lower mark down to −8.4 eV, so that isn't given as a value.", "Within 1.5 eV of the Fermi level the density of states, per eV and atom and averaged over about 0.1 eV, is highest (0.89) at +0.75 eV. Within 1.5 eV of the Fermi level it is lowest (0.12) at −0.10 eV."]}, "run_times": {"this_property": ["Our DFT code, r²SCAN single point with density of states (11 atoms, 270 k-points, 1,530-point k-mesh for the density of states): 1.9 min on 16 vCPUs (AMD EPYC)."]}}